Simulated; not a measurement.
{"formula": "TiVB2", "space_group": "Amm2", "property": "optical response and colour of a metal", "method": {"name": "r²SCAN", "program": "dft", "known_error": "In our tests on 21 metals, its reflectance near 633 nm missed the measured one by 4 percentage points in the median, but by 19 to 28 in copper, TiN and AuAl₂, and in an earlier test by 38 in VN."}, "notes": ["The spectrum is that of independent particles, without local fields or spin–orbit coupling. The free electrons' damping isn't calculated, but taken as 0.1 eV. The transitions between bands are smeared by 0.1 eV, and their lifetimes, which would smooth peaks and dips, are left out.", "A reflectance is a flat surface's at normal incidence, and the colour is that of its mirror reflection in daylight. They and ε are means over polarisations. The film is free-standing and has that mean ε, and the sunlight is AM1.5G. The sphere is far smaller than the wavelength, and a value for a range is a mean over photon energy. The dip is the lowest clear local minimum from 390 to 750 nm, and its place is only rough.", "The lowest plasmon is taken as the first energy at which ε₁ rises through zero with an ε₂ under 2, or under 5 if that zero is sharp. The strongest peak of energy loss can lie far higher. Over 8 eV ε₁ often grazes zero, so the plasmon can be many eV wide, and another zero could have counted. Its energy hasn't been tested against measurement."], "structure": {"cell": {"a": 2.998, "b": 3.134, "c": 8.284}, "sites": [["Ti", "2a", 0, 0, 0], ["V", "2b", 0.5, 0, 0.2926], ["B", "2a", 0, 0, 0.712], ["B", "2b", 0.5, 0, 0.5937]], "relaxed_in": "r²SCAN", "starting_structure": "a calculated one, made by putting other elements into a structure from the Materials Project or the Crystallography Open Database and relaxing it with the learned potential PET-OMat"}, "values": {"unscreened_plasma_energy_of_free_electrons_eV": 4.49, "least_unscreened_plasma_energy_over_polarisations_eV": 3.6, "polarisation_of_plasmon_and_onset": "along a", "lowest_plasmon_eV": 9.98, "interband_onset_eV": null, "reflectance_percent": {"450 nm": 46, "550 nm": 46, "633 nm": 50, "650 nm": 51}, "permittivity_at_633_nm": {"ε1": 5.0, "ε2": 20}, "dip_in_reflectance": {"wavelength_nm": 530, "reflectance_percent": 46}, "interband_ε2": {"0.5 eV": 16, "0.75 eV": 17, "1 eV": 22, "1.25 eV": 21, "1.5 eV": 24, "2 eV": 19, "3 eV": 18, "5 eV": 12}, "colour_CIELAB": {"L*": 74, "a*": 3, "b*": 0, "C*": 3}, "sunlight_absorbed_by_an_opaque_piece_percent": 47, "daylight_through_a_10_nm_film_percent": 25, "width_of_hyperbolic_range_eV": 0.0, "absorption_of_a_small_sphere_in_water_um2_per_um3": {"400 to 700 nm": 12, "700 to 1350 nm": 5.0}, "mean_interband_ε2_from_800_to_2500_nm": 20}, "ground_state": {"method": "r²SCAN", "program": "dft", "energy_above_hull_meV_per_atom": 17, "magnetic_order": "none"}, "notes_on_the_results": {"notes": ["The free electrons' plasma energy is 4.49 eV (5.9 along a, 3.6 along b and 3.6 along c). The plasmon is given for light polarised along a, where the crystal conducts best. That polarisation's ε₁ first rises through zero at 1.83 eV, but with an ε₂ of 13 that is too damped to count as a plasmon. The lowest zero that is sharp, or has little loss, is the plasmon at 9.98 eV.", "Up to 8 eV, the mean ε₂ of the transitions between bands has local peaks of 24 at 1.6 eV and 20 at 3.3 eV. For light polarised along a, the ε₂ of the transitions between bands is already over 1 at 0.3 eV, the lowest energy that is looked at, so no onset is given. A clear window, in which it stays under 1 just above the plasmon, is looked for only where the plasmon lies under 5 eV.", "At 633 nm, by axis, ε is 1.3 + 12i along a, 11 + 24i along b and 2.2 + 23i along c. Depending on the polarisation, it reflects 43% along a, 52% along b and 55% along c, a contrast of 12 points.", "The absorption of a small sphere of it in water has no strong, clear peak between 0.5 and 5 eV, but rises to 45 μm² per μm³ by 5 eV. The sphere's plasmon needs ε₁ near −3.5 and a small ε₂.", "From 3.32 eV to 4.80 eV, ε₁ is negative for one polarisation and positive for another, and that is the widest of several such stretches. But to count as hyperbolic it has to be larger in size than ε₂ in both, and no such range is 0.05 eV wide. Within that stretch it comes nearest at 4.04 eV, where ε is −0.07 + 13i along a, −4.2 + 12i along b and 3.1 + 13i along c."]}, "run_times": {"this_property": ["r²SCAN single point with independent-particle optics (4 atoms, 1,600 k-points, 800-point k-mesh for the optics, 41 bands, k·p interpolation between the k-points): 30 s on 4 vCPUs (AMD EPYC)."]}}